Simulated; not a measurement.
{"reaction": "Pt(CO)3(PH3) → Pt(CO)3 + PH3", "what": "Loss of PH3 from tricarbonyl(phosphine)platinum as a neutral molecule, in the gas", "ligands": {"CO": "carbonyl", "PH3": "phosphine"}, "about": "Each species is calculated as one uncharged molecule in vacuum, in its lowest form found, whatever its form in a real solid, liquid or vapour. Molecules are chosen to fill series, and some have never been made.", "series": ["Loss of L from Pt(CO)3L as a neutral molecule, in the gas"], "method": {"program": "The DFT code, in Gaussian basis sets, with all electrons and scalar relativity (X2C).", "structures": "Shapes, conformers and spins were searched with the learned potential OrbMol-v2. The lowest few of each spin were then relaxed in PBE0-D3(BJ), which also gave the harmonic vibrations. That used x2c-TZVPPall on C and H, and the energies' basis on other atoms.", "energies": "Single points on those structures, each with a search for lower electronic states, in x2c-TZVPPall (quadruple zeta from K on) with added diffuse functions, and with no counterpoise correction. Open shells are unrestricted, and so is a singlet where that lowers it. Each species has the spin that is lowest in ωB97M-V, which is the main method. ωB97M(2) is a double hybrid.", "CCSD(T)": "On restricted Hartree–Fock orbitals, in x2c-TZVPPall, plus MP2's change on going to x2c-QZVPPall with added diffuse functions. Hf to Hg instead have cc-pwCVTZ-PP and cc-pwCVQZ-PP, with core potentials. The valence is correlated, with any shells just under it, and the rest is frozen. It isn't extrapolated to a complete basis.", "thermal_terms": "An ideal gas at 1 bar, of rigid rotors with PBE0-D3(BJ)'s unscaled harmonic vibrations. The entropy of modes under about 100 cm⁻¹ is damped by Grimme's formula. Only one conformer counts, so entropies and free energies of floppy molecules are rough. All the methods share these terms, and the spin–orbit shift.", "charges_and_bond_orders": "Intrinsic charges and spin populations come from the DFT code's own form of intrinsic atomic orbitals, and bond orders are Wiberg–Mayer indices in similar orbitals.", "spin_orbit_coupling": "Its shift is that of self-consistent two-component PBE0, in a triple-zeta basis with spin–orbit core potentials on heavy atoms. A light degenerate radical has its first-order lowering instead, and a free F, Cl or Br atom has its hydride's shift plus that lowering (an atom's from the DFT code's built-in PBE atom)."}, "check_against_measurements": "This reaction counts as unchecked, as the check had too few cases like it. On 25 measured binding enthalpies of neutral ligands (mostly CO on transition metals, and amines and ethers on group 13), ωB97M-V is off by a mean of 13 kJ/mol (12%), and misses the marks that were set beforehand.", "check_of_the_search": "Of 139 random reactions that were searched again, with 2.5 times the effort and other random starts, 0 of 263 species and 2 of 32 saddles came out over 4 kJ/mol lower. The largest fall in a barrier was 41 kJ/mol (13%). The reaction enthalpies moved by a mean of 0.1 kJ/mol (0.04%). That leaves out 1 whose repeat hadn't ended.", "products_less_reactants": {"enthalpy_at_298_K_kJ_per_mol": {"ωB97M-V": 58.4, "PBE0-D3(BJ)": 68.4, "r²SCAN-D4": 68.2, "ωB97M(2)": 70.1, "CCSD(T)": 58.4}, "agreement": "The 5 values agree on its sign. They span 12 kJ/mol, or 20% of ωB97M-V's.", "its_parts_kJ_per_mol": {"ωB97M-V electronic energy": 66.0, "spin–orbit shift": 0.6, "PBE0-D3(BJ) zero-point energy": -10.0, "heating to 298 K": 1.7}, "PBE0-D3(BJ)_entropy_at_298_K_J_per_mol_K": 146, "ωB97M-V_Gibbs_energy_at_1_bar_kJ_per_mol": {"298 K": 15, "500 K": -16, "700 K": -47}, "D3(BJ)_dispersion's_part_of_PBE0's_value_kJ_per_mol": 12.9}, "the_broken_bond_in_PBE0-D3(BJ)": {"ligand": "PH3", "distances_Å": {"Pt–P": 2.343}, "bond_order": 0.34, "relaxed_force_constant_N_per_m": 121, "ligand's_intrinsic_charge_e": 0.1, "ligand's_Bader_charge_e": 0.24, "electronic_energy_to_part_the_unrelaxed_fragments_kJ_per_mol": 133, "their_relaxation_afterwards_kJ_per_mol": {"the rest": -55, "the ligand": -3}}, "ceilings_on_the_rate": {"method": "A rough ceiling, as no path was searched: the equilibrium constant, times the rate at which the two products would rejoin if every collision of hard spheres 5 Å across did so, and at most kT/h. A barrier to rejoining, a change of spin or the need to line up makes the real rate lower, perhaps by powers of ten. It's the forward rate alone, in the high-pressure limit, so a small molecule at a reactor's pressure can be far slower, and a surface far faster. The rates aren't checked against measurements, and an error of 10 kJ/mol changes one 8-fold at 300 °C. The methods share their entropies, whose error can be tenfold too, and isn't in the spread.", "200 °C": {"log10_of_the_rate_per_s": {"ωB97M-V": 11.2, "PBE0-D3(BJ)": 10.1, "r²SCAN-D4": 10.1, "ωB97M(2)": 9.9, "CCSD(T)": 11.2}, "spread_across_methods_in_powers_of_ten": 1.3, "in_ωB97M-V": {"set_by": "the products' parting", "ΔH_kJ_per_mol": 56, "log10_of_the_prefactor_of_exp(−ΔH/RT)_per_s": 17.4}}, "300 °C": {"log10_of_the_rate_per_s": {"ωB97M-V": 12.3, "PBE0-D3(BJ)": 11.4, "r²SCAN-D4": 11.4, "ωB97M(2)": 11.2, "CCSD(T)": 12.3}, "spread_across_methods_in_powers_of_ten": 1.1, "in_ωB97M-V": {"set_by": "the products' parting", "ΔH_kJ_per_mol": 55, "log10_of_the_prefactor_of_exp(−ΔH/RT)_per_s": 17.3}}, "400 °C": {"log10_of_the_rate_per_s": {"ωB97M-V": 13.1, "PBE0-D3(BJ)": 12.3, "r²SCAN-D4": 12.3, "ωB97M(2)": 12.2, "CCSD(T)": 13.1}, "spread_across_methods_in_powers_of_ten": 0.9, "in_ωB97M-V": {"set_by": "the products' parting", "ΔH_kJ_per_mol": 54, "log10_of_the_prefactor_of_exp(−ΔH/RT)_per_s": 17.2}}}, "species": [{"species": "Pt(CO)3(PH3)", "name": "tricarbonyl(phosphine)platinum", "formula": "C3H3O3PPt", "spin": "singlet", "starts_relaxed": {"by the learned potential": 16, "by DFT, until clearly higher": 2}, "in_PBE0-D3(BJ)": {"bonds_to_the_centre": [{"ligand": "CO", "count": 3, "distances_Å": {"Pt–C": 1.932}, "bond_order": 0.74, "relaxed_force_constant_N_per_m": 241, "ligand's_intrinsic_charge_e": -0.26}, {"ligand": "PH3", "count": 1, "distances_Å": {"Pt–P": 2.343}, "bond_order": 0.34, "relaxed_force_constant_N_per_m": 121, "ligand's_intrinsic_charge_e": 0.1}], "angles_degrees": {"C–Pt–C": [113], "C–Pt–P": [105]}, "centre's_charge_e": {"intrinsic": 0.68, "Bader": 0.14}, "dipole_moment_D": 3.23, "highest_filled_level_eV": -6.92, "orbital_gap_eV": 5.83, "zero_point_energy_kJ_per_mol": 134.1, "entropy_at_298_K_J_per_mol_K": 434, "strongest_harmonic_infrared_bands_[cm⁻¹,km/mol]": [[382, 67], [1019, 236], [2114, 2281], [2163, 300], [2453, 111]], "atoms_Å": "Pt 0.000 0.000 0.000; C -1.119 -1.572 -0.092; O -1.785 -2.494 -0.147; C -0.064 1.074 -1.605; O -0.108 1.708 -2.548; C -0.257 1.028 1.616; O -0.413 1.635 2.565; P 2.197 -0.805 0.123; H 3.133 -0.460 -0.873; H 3.003 -0.491 1.236; H 2.442 -2.194 0.118"}}, {"species": "Pt(CO)3", "name": "tricarbonylplatinum", "formula": "C3O3Pt", "spin": "singlet", "starts_relaxed": {"by the learned potential": 16, "by DFT, until clearly higher": 4}, "in_PBE0-D3(BJ)": {"bonds_to_the_centre": [{"ligand": "CO", "count": 3, "distances_Å": {"Pt–C": 1.922}, "bond_order": 0.76, "relaxed_force_constant_N_per_m": 251, "ligand's_intrinsic_charge_e": -0.17}], "angles_degrees": {"C–Pt–C": [120]}, "centre's_charge_e": {"intrinsic": 0.5, "Bader": 0.29}, "dipole_moment_D": 0.0, "highest_filled_level_eV": -7.8, "orbital_gap_eV": 4.86, "zero_point_energy_kJ_per_mol": 61.3, "entropy_at_298_K_J_per_mol_K": 369, "strongest_harmonic_infrared_bands_[cm⁻¹,km/mol]": [[377, 198], [469, 6], [523, 27], [2130, 2615]], "atoms_Å": "Pt 0.000 0.000 0.000; C 0.882 -1.120 -1.288; O 1.405 -1.782 -2.048; C 0.048 1.911 -0.196; O 0.077 3.040 -0.310; C -0.927 -0.791 1.485; O -1.476 -1.261 2.361"}}, {"species": "PH3", "name": "phosphine", "formula": "H3P", "smiles": "P", "spin": "singlet"}], "run_times": ["search over shapes, conformers and spins, with the learned potential OrbMol-v2, 3 runs (4 to 11 atoms): 8 to 28 s each on 4 vCPUs (AMD EPYC, Intel Xeon).", "PBE0-D3(BJ) relaxations and vibrations, in the DFT code (11 atoms): 512 s on 8 vCPUs (AMD EPYC).", "single points in four functionals, with PBE0's charges and bond orders, in the DFT code (11 atoms): 78 s on 8 vCPUs (AMD EPYC).", "PBE0-D3(BJ) relaxations and vibrations, in the DFT code, 2 runs (4 to 7 atoms): 8 to 726 s each on 4 vCPUs (AMD EPYC).", "single points in four functionals, with PBE0's charges and bond orders, in the DFT code, 2 runs (4 to 7 atoms): 8 to 111 s each on 4 vCPUs (AMD EPYC).", "PBE0 single points without and with spin–orbit coupling, in the DFT code, 3 runs (4 to 11 atoms): 3 to 13 s each on 4 vCPUs (AMD EPYC).", "CCSD(T) in a triple-zeta basis, and MP2 in a quadruple-zeta one, in the DFT code, 2 runs (7 to 11 atoms): 72 to 324 s each on 16 vCPUs (AMD EPYC).", "CCSD(T) in a triple-zeta basis, and MP2 in a quadruple-zeta one, in the DFT code (4 atoms): 4 s on 4 vCPUs (AMD EPYC).", "PBE0-D3(BJ) single points of the two unrelaxed fragments, in the DFT code (7 atoms): 9 s on 4 vCPUs (AMD EPYC)."]}